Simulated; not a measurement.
{"material": "amorphous SiO₂/largely crystalline HfO₂ with an oxide layer of 75% Lu and 25% Ti", "family": "dipole layers between amorphous silica and largely crystalline hafnia", "design": {"dopant": "Lu", "codopant": "Ti", "share": 25}, "added_cations_1e14_per_cm2": {"Lu": 5.44, "Ti": 1.81}, "method": "Learned potentials made this structure. NEP89 quenched the two films, and PET-MAD relaxed them, and then, with every mass set to 25 u, melted the middle of the stack at 5000 K, held it at 3200 K for 4.5 ps, cooled it to 1400 K in 9 ps and then to 100 K, and relaxed it. r²SCAN at 500 eV (PAW, Γ point, dipole correction) then relaxed it for up to 12 steps, towards 0.12 eV/Å. Atoms tagged 0 stayed where the potentials put them, and those tagged 2 moved as one body. The undoped stacks' and crystalline oxides' values were calculated beforehand in the DFT code, with the same PAW files. A threshold shift is the vacuum step of a blank, which is the same stack with a layer of HfO₂, less this stack's.", "check_against_measurements": "This method missed its check: for six elements, differences between mean shifts were 0.32 V off, where 0.25 was allowed and predicting no change gives 0.44. That supports a large change's direction, and not its size. The other quantities are unchecked. No measured shift was compared for Lu. Measured with Ti alone, in other stacks: about +0.25 V for 1 nm of its oxide (Maeng et al., Applied Physics Letters 96, 082905, 2010).", "limits": "There is no silicon channel, gate metal or fixed charge, and the layer was put at the interface by hand. The potentials have no explicit long-range electrostatics. PET-MAD's energies favour large dipoles more than r²SCAN's do, so it probably exaggerates differences between layers. The slab's free faces can set its gap. The melt's height is fixed by an assumed volume for each oxide, which the added thickness mostly repeats.", "note": "This is one small glass. Its step scatters from glass to glass by 0.6 to 1.2 V, depending on the layer, so only the mean of many is a prediction. A state's shares are as the DFT code divides it among the atoms, and another division would give other shares.", "zero_of_the_shifts": "The blank only adds HfO₂ to HfO₂, which should shift nothing, yet its vacuum step lies 0.26 ± 0.05 V from that of the stack with no layer, for an unknown cause. So the zero of these shifts is unsure by about that much, and those from the blank were mostly more negative than the measured ones. This layer's mean shift is negative from the blank and positive from the stack with no layer, so the calculation doesn't show which way it moves a threshold.", "threshold_shift_of_all_cells_V": {"mean": -0.221, "standard_error": 0.071, "cells": 128, "mean_from_the_stack_with_no_layer": 0.044}, "r2SCAN": {"vacuum_step_hafnia_less_silica_eV": -1.955, "slab_gap_eV": 3.61, "highest_filled_state_shares": {"Si": 0.02, "O": 0.86, "Hf": 0.0, "Lu": 0.11, "Ti": 0.0}, "lowest_empty_state_shares": {"Si": 0.0, "O": 0.21, "Hf": 0.03, "Lu": 0.0, "Ti": 0.75}, "threshold_shift_V": 0.476, "largest_force_left_eV_per_angstrom": 0.107, "dopants": {"Lu": {"effective_coordination_number": 5.2, "oxygen_bond_angstrom": 2.216, "share_of_its_oxygens_on_Si": 0.46, "share_of_its_oxygens_on_Hf": 0.5}, "Ti": {"effective_coordination_number": 3.88, "oxygen_bond_angstrom": 1.835, "share_of_its_oxygens_on_Si": 0.14, "share_of_its_oxygens_on_Hf": 0.57}}, "Si_O_Si_bridges": 43, "oxygens_on_one_Si": 10, "O_O_bonds": 0}, "structure_from_the_learned_potentials": {"cell_angstrom": [10.5, 10.5, 29.0], "elements": "Si O Si O O O O O O Si O O Si O O O Si O O O Si O O O Si O O O O O Si O Si Si Si Si Si Si O O O O O Si Si O O O Si O O Si O Si Si O O Si O Si O O O O Si O O O O O Si O O Hf O O O O O O O O Hf Hf O Hf O O Hf O O O O O O O O O Hf Hf Hf Hf Hf Hf Hf O Hf O O O O O Hf Hf Hf Hf O O O Hf O O O Hf O O O Hf O O O O O Hf Hf O O O O Hf O Hf O O O Lu O O O Ti O O Lu O Lu O O Lu O O Ti O Lu Lu O", "tags": "001010011000010001111111000001010000111000110110110101100110010001101110211221221112112121212112221212111221111211212211222211222212122112121221111111111111111111111", "positions_angstrom": [[4.132, 8.754, 5.967], [2.688, 8.373, 5.265], [7.823, 9.474, 13.277], [7.721, 10.191, 6.328], [10.468, 3.428, 17.648], [3.812, 10.216, 6.575], [1.936, 1.716, 6.086], [4.279, 2.654, 10.308], [3.599, 8.891, 12.432], [5.612, 3.394, 6.679], [0.353, 2.418, 8.175], [10.269, 0.332, 6.682], [8.254, 7.881, 8.503], [9.564, 3.113, 10.311], [8.756, 3.938, 7.938], [3.432, 5.638, 8.385], [9.342, 2.672, 8.769], [1.76, 2.773, 10.383], [3.9, 6.533, 14.56], [6.786, 2.081, 10.506], [3.563, 7.473, 11.686], [6.028, 4.561, 10.678], [0.336, 1.989, 12.493], [1.328, 6.178, 9.836], [0.407, 1.832, 6.637], [3.043, 1.366, 8.355], [9.001, 9.326, 8.485], [4.945, 4.82, 6.256], [0.233, 7.231, 5.587], [9.972, 6.223, 11.686], [9.237, 6.753, 6.025], [3.407, 7.724, 10.075], [8.638, 3.799, 6.311], [2.546, 6.866, 9.01], [3.883, 5.871, 6.83], [1.753, 7.31, 6.113], [0.915, 6.844, 11.253], [6.577, 1.24, 11.903], [2.92, 0.545, 11.029], [9.83, 2.774, 5.81], [2.514, 5.866, 5.935], [5.71, 3.415, 8.283], [0.053, 0.754, 10.252], [10.279, 10.162, 15.082], [7.04, 8.724, 6.109], [5.795, 4.808, 13.5], [8.76, 9.917, 14.538], [8.46, 1.379, 8.291], [5.733, 3.171, 9.887], [7.897, 0.283, 12.25], [4.424, 7.41, 6.855], [8.585, 7.044, 11.535], [5.634, 8.903, 5.305], [5.985, 5.422, 12.026], [0.315, 2.209, 10.895], [9.16, 6.843, 7.648], [8.917, 5.226, 5.598], [2.966, 1.793, 9.941], [8.109, 7.36, 10.019], [3.354, 1.25, 6.786], [6.888, 8.104, 7.631], [2.264, 6.552, 12.231], [7.098, 3.296, 6.014], [4.581, 2.198, 6.275], [8.854, 0.055, 7.441], [3.65, 0.724, 13.664], [6.212, 2.14, 13.157], [1.863, 7.658, 7.732], [7.406, 6.227, 12.268], [4.909, 6.627, 11.896], [3.904, 10.472, 12.222], [8.114, 7.74, 5.362], [9.062, 1.544, 23.68], [6.589, 1.448, 18.042], [7.857, 5.063, 20.047], [6.253, 1.542, 23.731], [9.062, 5.047, 23.678], [5.572, 1.696, 16.305], [1.323, 3.293, 21.919], [3.818, 8.543, 23.682], [2.519, 5.272, 16.289], [10.392, 1.679, 19.516], [1.298, 8.672, 17.799], [10.357, 10.291, 23.307], [8.394, 6.813, 15.187], [3.742, 3.228, 19.652], [3.813, 1.549, 23.676], [5.557, 8.195, 16.094], [7.69, 1.544, 22.208], [5.676, 5.379, 16.4], [3.854, 6.792, 21.722], [5.259, 7.136, 18.445], [9.068, 8.545, 23.681], [5.116, 1.788, 19.376], [10.388, 5.075, 19.614], [3.81, 5.047, 23.682], [6.252, 5.042, 23.732], [3.848, 3.3, 21.722], [6.612, 5.184, 18.181], [5.107, 6.794, 23.307], [3.995, 6.898, 16.568], [2.441, 5.045, 22.206], [9.184, 3.304, 19.455], [9.235, 6.808, 19.573], [3.84, 6.648, 19.713], [6.573, 3.294, 21.918], [10.36, 6.794, 23.303], [2.536, 1.471, 16.089], [7.534, 3.33, 18.04], [7.903, 1.525, 19.995], [2.572, 10.398, 18.088], [9.099, 3.292, 21.724], [1.325, 4.939, 18.136], [1.052, 1.62, 17.557], [7.69, 5.044, 22.207], [3.861, 10.453, 19.605], [9.102, 10.292, 21.723], [1.003, 5.044, 23.729], [7.965, 8.58, 19.996], [9.268, 10.374, 19.516], [1.002, 1.543, 23.735], [6.259, 8.545, 23.733], [6.576, 10.293, 21.915], [5.102, 3.294, 23.305], [0.103, 6.551, 17.371], [0.67, 6.027, 14.517], [6.578, 6.795, 21.921], [5.11, 10.292, 23.306], [1.326, 10.294, 21.919], [3.852, 10.29, 21.724], [0.06, 8.333, 19.458], [9.102, 6.795, 21.721], [2.453, 3.207, 18.152], [2.445, 8.545, 22.207], [2.439, 1.544, 22.208], [2.691, 1.51, 20.174], [2.562, 5.016, 20.058], [1.329, 6.796, 21.913], [7.928, 6.716, 18.015], [10.353, 3.292, 23.308], [5.267, 10.116, 18.143], [7.694, 8.544, 22.208], [1.009, 8.542, 23.73], [3.104, 8.574, 20.065], [0.817, 10.167, 13.836], [5.058, 3.042, 14.569], [2.849, 8.552, 16.367], [2.529, 6.811, 18.231], [2.94, 3.673, 14.051], [10.075, 6.927, 15.628], [7.94, 10.438, 17.916], [0.798, 8.417, 11.137], [1.745, 1.738, 14.113], [5.399, 0.15, 11.648], [4.001, 10.429, 16.208], [0.098, 8.78, 15.967], [6.491, 8.752, 13.627], [6.338, 6.826, 14.564], [5.023, 4.801, 19.361], [0.009, 1.122, 15.763], [2.457, 5.411, 14.462], [8.8, 8.468, 12.346], [6.793, 8.573, 17.834], [10.395, 10.079, 11.875], [0.13, 10.314, 17.985]]}, "structure_after_r2SCAN": {"cell_angstrom": [10.5, 10.5, 29.0], "elements": "Si O Si O O O O O O Si O O Si O O O Si O O O Si O O O Si O O O O O Si O Si Si Si Si Si Si O O O O O Si Si O O O Si O O Si O Si Si O O Si O Si O O O O Si O O O O O Si O O Hf O O O O O O O O Hf Hf O Hf O O Hf O O O O O O O O O Hf Hf Hf Hf Hf Hf Hf O Hf O O O O O Hf Hf Hf Hf O O O Hf O O O Hf O O O Hf O O O O O Hf Hf O O O O Hf O Hf O O O Lu O O O Ti O O Lu O Lu O O Lu O O Ti O Lu Lu O", "tags": "001010011000010001111111000001010000111000110110110101100110010001101110211221221112112121212112221212111221111211212211222211222212122112121221111111111111111111111", "positions_angstrom": [[4.132, 8.754, 5.967], [2.688, 8.373, 5.265], [7.709, 9.413, 13.165], [7.721, 10.191, 6.328], [10.193, 3.461, 17.53], [3.812, 10.216, 6.575], [1.936, 1.716, 6.086], [4.245, 2.632, 10.323], [3.52, 8.906, 12.441], [5.612, 3.394, 6.679], [0.353, 2.418, 8.175], [10.269, 0.332, 6.682], [8.254, 7.881, 8.503], [9.534, 3.145, 10.296], [8.756, 3.938, 7.938], [3.432, 5.638, 8.385], [9.342, 2.672, 8.769], [1.733, 2.798, 10.398], [3.694, 6.561, 14.466], [6.755, 2.06, 10.438], [3.504, 7.478, 11.699], [5.947, 4.557, 10.641], [0.199, 2.056, 12.472], [1.322, 6.152, 9.803], [0.407, 1.832, 6.637], [3.043, 1.366, 8.355], [9.001, 9.326, 8.485], [4.945, 4.82, 6.256], [0.233, 7.231, 5.587], [9.92, 6.16, 11.61], [9.237, 6.753, 6.025], [3.386, 7.731, 10.086], [8.638, 3.799, 6.311], [2.546, 6.866, 9.01], [3.883, 5.871, 6.83], [1.753, 7.31, 6.113], [0.847, 6.824, 11.191], [6.538, 1.174, 11.793], [2.833, 0.539, 11.001], [9.83, 2.774, 5.81], [2.514, 5.866, 5.935], [5.71, 3.415, 8.283], [0.041, 0.798, 10.213], [10.103, 10.201, 14.955], [7.04, 8.724, 6.109], [5.646, 4.736, 13.444], [8.586, 9.984, 14.41], [8.46, 1.379, 8.291], [5.687, 3.156, 9.868], [7.826, 0.153, 12.051], [4.424, 7.41, 6.855], [8.525, 6.966, 11.512], [5.634, 8.903, 5.305], [5.904, 5.387, 11.999], [0.275, 2.246, 10.886], [9.16, 6.843, 7.648], [8.917, 5.226, 5.598], [2.918, 1.802, 9.93], [8.057, 7.353, 10.011], [3.354, 1.25, 6.786], [6.888, 8.104, 7.631], [2.185, 6.566, 12.198], [7.098, 3.296, 6.014], [4.581, 2.198, 6.275], [8.854, 0.055, 7.441], [3.606, 0.812, 13.588], [6.245, 2.042, 13.085], [1.863, 7.658, 7.732], [7.34, 6.151, 12.237], [4.86, 6.639, 11.932], [3.836, 10.477, 12.171], [8.114, 7.74, 5.362], [8.778, 1.598, 23.571], [6.324, 1.492, 17.962], [7.565, 5.119, 19.95], [5.969, 1.596, 23.621], [8.779, 5.1, 23.568], [5.366, 1.679, 16.191], [1.039, 3.347, 21.809], [3.534, 8.596, 23.572], [2.285, 5.314, 16.181], [10.098, 1.72, 19.393], [1.029, 8.705, 17.68], [10.073, 10.345, 23.197], [8.182, 6.838, 15.076], [3.441, 3.282, 19.538], [3.529, 1.603, 23.567], [5.292, 8.272, 15.977], [7.406, 1.597, 22.098], [5.452, 5.492, 16.318], [3.57, 6.846, 21.612], [4.989, 7.202, 18.366], [8.785, 8.598, 23.571], [4.811, 1.851, 19.242], [10.091, 5.132, 19.47], [3.526, 5.1, 23.572], [5.968, 5.096, 23.622], [3.564, 3.354, 21.612], [6.334, 5.24, 18.091], [4.823, 6.847, 23.198], [3.736, 6.938, 16.466], [2.158, 5.098, 22.096], [8.906, 3.356, 19.323], [8.935, 6.856, 19.484], [3.548, 6.697, 19.602], [6.289, 3.347, 21.808], [10.076, 6.847, 23.193], [2.339, 1.478, 16.007], [7.246, 3.382, 17.943], [7.612, 1.571, 19.887], [2.302, 10.43, 17.985], [8.815, 3.346, 21.614], [1.04, 4.98, 18.002], [0.806, 1.649, 17.442], [7.406, 5.097, 22.097], [3.566, 10.509, 19.5], [8.818, 10.346, 21.614], [0.719, 5.098, 23.619], [7.662, 8.629, 19.898], [8.998, 10.411, 19.394], [0.719, 1.596, 23.625], [5.975, 8.598, 23.623], [6.292, 10.346, 21.806], [4.818, 3.347, 23.195], [-0.123, 6.594, 17.198], [0.485, 6.048, 14.362], [6.294, 6.848, 21.811], [4.826, 10.345, 23.196], [1.042, 10.348, 21.809], [3.569, 10.344, 21.615], [-0.245, 8.369, 19.328], [8.819, 6.848, 21.611], [2.178, 3.255, 18.02], [2.161, 8.598, 22.098], [2.155, 1.598, 22.098], [2.392, 1.563, 20.061], [2.262, 5.062, 19.949], [1.045, 6.849, 21.804], [7.665, 6.761, 17.91], [10.069, 3.346, 23.198], [5.009, 10.152, 18.081], [7.41, 8.597, 22.099], [0.726, 8.596, 23.621], [2.792, 8.624, 19.955], [0.67, 10.182, 13.733], [4.885, 2.878, 14.364], [2.589, 8.585, 16.265], [2.261, 6.847, 18.115], [2.768, 3.681, 13.952], [9.876, 6.957, 15.459], [7.677, 10.485, 17.81], [0.69, 8.392, 11.058], [1.611, 1.754, 14.026], [5.314, 0.132, 11.554], [3.801, 10.423, 16.136], [-0.117, 8.82, 15.841], [6.356, 8.738, 13.515], [6.101, 6.829, 14.483], [4.715, 4.85, 19.224], [-0.176, 1.156, 15.638], [2.269, 5.417, 14.346], [8.736, 8.365, 12.366], [6.53, 8.617, 17.731], [10.254, 10.054, 11.768], [-0.134, 10.351, 17.872]]}, "run_times": ["melt and quench of 2 cells with the learned potential PET-MAD, 64 runs (165 atoms): 2,186 to 5,502 s each on 4 vCPUs (AMD EPYC, Intel Xeon).", "r²SCAN relaxation, 128 runs (165 atoms): 105 to 862 s each on 16 vCPUs (AMD EPYC, Intel Xeon).", "HSE06 single point, 4 runs (165 atoms): 472 to 562 s each on 16 vCPUs (AMD EPYC)."]}